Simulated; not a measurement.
{"material": "amorphous SiO₂/largely crystalline HfO₂ with an oxide layer of 75% Mg and 25% Sr", "family": "dipole layers between amorphous silica and largely crystalline hafnia", "design": {"dopant": "Sr", "codopant": "Mg", "share": 75}, "added_cations_1e14_per_cm2": {"Mg": 5.44, "Sr": 1.81}, "method": "Learned potentials made this structure. NEP89 quenched the two films, and PET-MAD relaxed them, and then, with every mass set to 25 u, melted the middle of the stack at 5000 K, held it at 3200 K for 4.5 ps, cooled it to 1400 K in 9 ps and then to 100 K, and relaxed it. r²SCAN at 500 eV (PAW, Γ point, dipole correction) then relaxed it for up to 12 steps, towards 0.12 eV/Å. Atoms tagged 0 stayed where the potentials put them, and those tagged 2 moved as one body. The undoped stacks' and crystalline oxides' values were calculated beforehand in the DFT code, with the same PAW files. A threshold shift is the vacuum step of a blank, which is the same stack with a layer of HfO₂, less this stack's.", "check_against_measurements": "This method missed its check: for six elements, differences between mean shifts were 0.32 V off, where 0.25 was allowed and predicting no change gives 0.44. That supports a large change's direction, and not its size. The other quantities are unchecked. Measured with Sr alone, in other stacks: the most negative of five caps of unknown dose (Kirsch et al., Applied Physics Letters, 2008), whose shifts were 0.25 to 0.6 V in size (Sivasubramani et al., VLSI Symposium 2007).", "limits": "There is no silicon channel, gate metal or fixed charge, and the layer was put at the interface by hand. The potentials have no explicit long-range electrostatics. PET-MAD's energies favour large dipoles more than r²SCAN's do, so it probably exaggerates differences between layers. The slab's free faces can set its gap. The melt's height is fixed by an assumed volume for each oxide, which the added thickness mostly repeats.", "note": "This is one small glass. Its step scatters from glass to glass by 0.6 to 1.2 V, depending on the layer, so only the mean of many is a prediction. A state's shares are as the DFT code divides it among the atoms, and another division would give other shares.", "zero_of_the_shifts": "The blank only adds HfO₂ to HfO₂, which should shift nothing, yet its vacuum step lies 0.26 ± 0.05 V from that of the stack with no layer, for an unknown cause. So the zero of these shifts is unsure by about that much, and those from the blank were mostly more negative than the measured ones.", "threshold_shift_of_all_cells_V": {"mean": -0.595, "standard_error": 0.08, "cells": 128, "mean_from_the_stack_with_no_layer": -0.33}, "r2SCAN": {"vacuum_step_hafnia_less_silica_eV": -1.752, "slab_gap_eV": 3.786, "highest_filled_state_shares": {"O": 0.94, "Si": 0.04, "Hf": 0.0, "Sr": 0.01, "Mg": 0.0}, "lowest_empty_state_shares": {"O": 0.39, "Si": 0.0, "Hf": 0.61, "Sr": 0.0, "Mg": 0.0}, "threshold_shift_V": 0.65, "largest_force_left_eV_per_angstrom": 0.186, "dopants": {"Mg": {"effective_coordination_number": 4.06, "oxygen_bond_angstrom": 2.04, "share_of_its_oxygens_on_Si": 0.55, "share_of_its_oxygens_on_Hf": 0.68}, "Sr": {"effective_coordination_number": 5.34, "oxygen_bond_angstrom": 2.567, "share_of_its_oxygens_on_Si": 0.91, "share_of_its_oxygens_on_Hf": 0.27}}, "Si_O_Si_bridges": 40, "oxygens_on_one_Si": 16, "O_O_bonds": 0}, "structure_from_the_learned_potentials": {"cell_angstrom": [10.5, 10.5, 28.0], "elements": "O Si O Si O O Si Si O Si O Si O O O O Si O O O O Si Si O O O Si O O O O O Si O O O O Si O O O O Si O O Si Si Si O O O Si O O Si O O O O O O Si Si O O O O O Si Si Si Si O O O O O Hf O Hf O Hf O O O O Hf O O O Hf O O O Hf Hf O O O O O Hf O O O Hf O O O O O Hf Hf Hf Hf Hf Hf O O Hf O O O O Hf Hf O Hf O O Hf O Hf O O O O Hf Hf Hf O O O O O Sr Mg O O O Mg O O Mg Mg Mg O Mg Sr O", "tags": "1100011110000011101010000110011010101000100101000000110010011111111111001212111211112212122112111112212212221221121221222122121222221111221212111111111111111111", "positions_angstrom": [[9.478, 8.616, 15.321], [5.04, 9.864, 13.849], [5.775, 4.204, 5.434], [0.482, 7.724, 6.077], [7.397, 4.171, 7.444], [3.083, 3.544, 9.726], [5.463, 9.394, 10.793], [9.556, 9.423, 13.909], [5.036, 5.556, 13.872], [7.151, 4.893, 5.997], [1.87, 5.605, 8.313], [2.647, 4.184, 8.323], [4.549, 8.046, 6.335], [10.038, 4.964, 7.309], [6.935, 2.589, 9.505], [1.408, 5.782, 14.46], [6.32, 6.683, 9.763], [0.224, 9.252, 5.533], [7.763, 7.576, 9.476], [6.677, 8.81, 7.448], [5.713, 9.751, 12.357], [1.114, 0.074, 5.986], [10.056, 5.0, 5.678], [2.691, 8.866, 8.238], [0.391, 0.531, 7.354], [10.063, 5.051, 12.4], [2.82, 3.455, 11.31], [0.072, 7.45, 7.653], [1.223, 1.496, 5.204], [10.404, 5.912, 9.941], [3.424, 9.695, 13.522], [8.544, 4.627, 5.173], [2.593, 9.814, 9.608], [0.797, 4.043, 5.197], [3.992, 3.451, 14.689], [3.434, 2.932, 5.488], [6.771, 9.943, 9.918], [5.918, 7.465, 6.966], [4.088, 4.281, 7.588], [10.306, 6.548, 5.195], [5.433, 7.781, 10.604], [8.363, 1.619, 7.539], [0.286, 5.98, 8.333], [1.88, 2.112, 11.523], [2.669, 10.062, 6.039], [0.113, 4.862, 13.986], [9.507, 0.617, 8.161], [7.537, 9.067, 8.794], [5.611, 6.534, 8.258], [2.092, 7.518, 6.025], [8.942, 9.605, 8.266], [4.738, 3.371, 6.391], [5.312, 0.826, 14.512], [10.041, 1.016, 9.705], [7.131, 2.637, 7.928], [1.788, 3.089, 7.451], [1.913, 4.785, 11.603], [5.706, 2.26, 7.162], [6.842, 6.506, 6.029], [7.557, 7.711, 16.845], [4.117, 10.028, 10.191], [0.961, 1.781, 10.13], [5.011, 3.967, 13.515], [4.266, 3.566, 12.034], [6.573, 5.397, 10.61], [6.454, 3.279, 13.291], [8.706, 8.602, 12.848], [2.072, 0.885, 9.334], [2.007, 9.73, 14.264], [0.379, 4.722, 11.022], [1.808, 2.898, 5.813], [3.081, 8.616, 6.673], [1.982, 8.61, 15.468], [1.94, 8.944, 22.823], [8.966, 0.159, 19.122], [5.44, 8.942, 22.819], [5.465, 5.337, 19.11], [0.053, 6.681, 18.779], [1.866, 0.731, 14.967], [3.691, 2.545, 22.385], [5.396, 2.68, 19.024], [7.188, 6.661, 18.519], [7.146, 5.029, 17.103], [3.614, 5.366, 17.035], [3.693, 4.014, 20.994], [7.192, 4.013, 21.003], [3.74, 1.336, 18.723], [1.949, 6.501, 22.767], [5.392, 7.788, 18.253], [0.19, 4.017, 21.006], [7.19, 2.54, 22.39], [2.474, 8.058, 18.482], [5.42, 0.161, 19.144], [8.94, 6.5, 22.774], [5.359, 3.917, 17.485], [0.058, 1.541, 18.685], [0.456, 2.85, 16.946], [1.832, 2.704, 19.093], [1.938, 5.476, 19.181], [1.944, 3.693, 22.815], [7.194, 1.288, 20.803], [8.886, 9.179, 17.368], [3.698, 6.542, 20.809], [0.183, 1.291, 20.808], [0.29, 3.361, 10.106], [5.443, 5.132, 21.291], [0.188, 9.263, 21.009], [7.193, 6.541, 20.812], [6.376, 2.39, 16.748], [3.689, 9.262, 21.002], [8.938, 3.692, 22.823], [10.458, 1.745, 15.21], [1.948, 4.061, 17.688], [3.692, 7.794, 22.396], [3.822, 6.683, 18.71], [0.19, 7.796, 22.402], [8.94, 5.133, 21.299], [1.875, 0.182, 19.084], [5.442, 1.249, 22.755], [7.19, 7.793, 22.399], [3.689, 1.288, 20.803], [8.809, 2.661, 18.401], [7.192, 9.26, 21.005], [5.442, 6.498, 22.768], [1.873, 9.528, 17.328], [0.189, 2.545, 22.393], [8.725, 2.746, 15.581], [5.441, 10.376, 21.286], [0.192, 6.543, 20.817], [8.938, 8.944, 22.827], [1.939, 10.38, 21.292], [5.438, 3.69, 22.816], [9.032, 4.183, 16.941], [0.657, 9.43, 13.395], [0.321, 5.392, 17.191], [8.968, 5.372, 19.014], [1.938, 1.253, 22.76], [8.939, 10.38, 21.293], [7.084, 1.354, 18.539], [1.943, 5.133, 21.293], [9.207, 0.494, 14.216], [8.936, 1.25, 22.766], [0.247, 8.113, 17.395], [3.543, 2.76, 17.18], [3.683, 0.021, 17.068], [7.22, 7.002, 14.348], [3.329, 5.44, 14.894], [9.419, 5.408, 14.988], [8.833, 7.902, 18.997], [1.577, 9.112, 10.58], [3.738, 1.608, 15.452], [0.07, 0.256, 17.026], [7.274, 10.408, 17.131], [6.412, 3.557, 11.019], [0.389, 7.131, 15.599], [6.978, 1.98, 14.837], [5.553, 8.76, 14.914], [5.629, 9.274, 16.885], [9.979, 8.343, 10.825], [0.522, 3.298, 14.132]]}, "structure_after_r2SCAN": {"cell_angstrom": [10.5, 10.5, 28.0], "elements": "O Si O Si O O Si Si O Si O Si O O O O Si O O O O Si Si O O O Si O O O O O Si O O O O Si O O O O Si O O Si Si Si O O O Si O O Si O O O O O O Si Si O O O O O Si Si Si Si O O O O O Hf O Hf O Hf O O O O Hf O O O Hf O O O Hf Hf O O O O O Hf O O O Hf O O O O O Hf Hf Hf Hf Hf Hf O O Hf O O O O Hf Hf O Hf O O Hf O Hf O O O O Hf Hf Hf O O O O O Sr Mg O O O Mg O O Mg Mg Mg O Mg Sr O", "tags": "1100011110000011101010000110011010101000100101000000110010011111111111001212111211112212122112111112212212221221121221222122121222221111221212111111111111111111", "positions_angstrom": [[8.96, 8.634, 14.888], [4.56, 9.87, 13.619], [5.775, 4.204, 5.434], [0.482, 7.724, 6.077], [7.397, 4.171, 7.444], [3.011, 3.582, 9.771], [5.418, 9.419, 10.701], [9.068, 9.427, 13.469], [4.575, 5.708, 13.549], [7.151, 4.893, 5.997], [1.87, 5.605, 8.313], [2.647, 4.184, 8.323], [4.549, 8.046, 6.335], [10.038, 4.964, 7.309], [6.992, 2.609, 9.513], [0.896, 5.82, 14.116], [6.309, 6.716, 9.747], [0.224, 9.252, 5.533], [7.749, 7.576, 9.454], [6.677, 8.81, 7.448], [5.501, 9.702, 12.293], [1.114, 0.074, 5.986], [10.056, 5.0, 5.678], [2.691, 8.866, 8.238], [0.391, 0.531, 7.354], [9.633, 4.806, 12.118], [2.541, 3.444, 11.305], [0.072, 7.45, 7.653], [1.223, 1.496, 5.204], [10.28, 5.91, 9.873], [2.984, 9.699, 13.144], [8.544, 4.627, 5.173], [2.592, 9.86, 9.56], [0.797, 4.043, 5.197], [4.138, 3.576, 14.825], [3.434, 2.932, 5.488], [6.762, 9.959, 9.899], [5.918, 7.465, 6.966], [4.088, 4.281, 7.588], [10.306, 6.548, 5.195], [5.379, 7.809, 10.535], [8.363, 1.619, 7.539], [0.286, 5.98, 8.333], [1.626, 2.084, 11.481], [2.669, 10.062, 6.039], [-0.343, 4.8, 13.714], [9.507, 0.617, 8.161], [7.537, 9.067, 8.794], [5.611, 6.534, 8.258], [2.092, 7.518, 6.025], [8.942, 9.605, 8.266], [4.738, 3.371, 6.391], [4.784, 0.876, 14.172], [9.988, 0.931, 9.719], [7.131, 2.637, 7.928], [1.788, 3.089, 7.451], [1.604, 4.76, 11.54], [5.706, 2.26, 7.162], [6.842, 6.506, 6.029], [7.152, 7.532, 16.384], [4.129, 10.116, 10.062], [0.874, 1.747, 10.044], [4.772, 4.108, 13.404], [3.783, 3.449, 12.273], [6.548, 5.466, 10.654], [6.212, 3.459, 13.041], [8.291, 8.572, 12.388], [2.043, 0.919, 9.271], [1.534, 9.718, 13.831], [0.131, 4.63, 10.858], [1.808, 2.898, 5.813], [3.081, 8.616, 6.673], [1.456, 8.581, 15.015], [1.31, 8.876, 22.376], [8.382, 0.092, 18.689], [4.81, 8.874, 22.372], [4.85, 5.254, 18.64], [-0.599, 6.624, 18.358], [1.355, 0.703, 14.55], [3.061, 2.476, 21.938], [4.746, 2.608, 18.534], [6.589, 6.58, 18.061], [6.542, 4.948, 16.641], [2.968, 5.394, 16.593], [3.063, 3.946, 20.547], [6.563, 3.944, 20.556], [3.114, 1.349, 18.302], [1.319, 6.433, 22.32], [4.87, 7.716, 17.826], [-0.44, 3.948, 20.559], [6.56, 2.472, 21.942], [2.072, 8.107, 17.935], [4.782, 0.072, 18.679], [8.31, 6.432, 22.327], [4.773, 3.844, 16.922], [-0.55, 1.495, 18.271], [-0.161, 2.81, 16.608], [1.236, 2.692, 18.713], [1.327, 5.486, 18.745], [1.314, 3.624, 22.368], [6.564, 1.219, 20.356], [8.297, 9.114, 16.95], [3.069, 6.474, 20.362], [-0.447, 1.222, 20.361], [0.197, 3.319, 9.879], [4.813, 5.063, 20.844], [-0.442, 9.194, 20.562], [6.563, 6.472, 20.365], [5.904, 2.294, 16.396], [3.059, 9.194, 20.555], [8.308, 3.623, 22.376], [9.925, 1.684, 14.865], [1.332, 4.042, 17.281], [3.062, 7.725, 21.949], [3.256, 6.625, 18.266], [-0.44, 7.727, 21.956], [8.31, 5.064, 20.852], [1.231, 0.134, 18.634], [4.812, 1.18, 22.308], [6.561, 7.724, 21.952], [3.059, 1.219, 20.356], [8.197, 2.597, 18.0], [6.563, 9.191, 20.558], [4.812, 6.43, 22.322], [1.3, 9.525, 16.868], [-0.441, 2.476, 21.946], [8.208, 2.69, 15.154], [4.812, 10.308, 20.839], [-0.437, 6.475, 20.37], [8.308, 8.875, 22.38], [1.309, 10.311, 20.845], [4.808, 3.622, 22.369], [8.427, 4.127, 16.535], [0.182, 9.428, 12.954], [-0.306, 5.35, 16.786], [8.342, 5.295, 18.587], [1.309, 1.184, 22.313], [8.309, 10.311, 20.846], [6.487, 1.293, 18.121], [1.314, 5.064, 20.846], [8.724, 0.495, 13.742], [8.307, 1.181, 22.319], [-0.29, 8.092, 17.024], [2.856, 2.733, 16.75], [3.09, 0.065, 16.627], [6.7, 7.146, 13.898], [2.861, 5.75, 14.56], [8.903, 5.36, 14.605], [8.217, 7.85, 18.595], [1.614, 9.163, 10.565], [3.215, 1.625, 15.088], [-0.536, 0.242, 16.563], [6.678, 10.299, 16.746], [6.645, 3.635, 11.033], [-0.211, 7.108, 15.219], [6.468, 1.961, 14.495], [4.94, 8.781, 14.739], [4.883, 9.379, 16.692], [10.0, 8.387, 10.65], [0.179, 3.288, 13.962]]}, "run_times": ["melt and quench of 2 cells with the learned potential PET-MAD, 64 runs (160 atoms): 2,382 to 5,599 s each on 4 vCPUs (AMD EPYC, Intel Xeon).", "r²SCAN relaxation, 128 runs (160 atoms): 110 to 929 s each on 16 vCPUs (AMD EPYC, Intel Xeon).", "HSE06 single point, 4 runs (160 atoms): 426 to 671 s each on 16 vCPUs (AMD EPYC)."]}